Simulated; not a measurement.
{"fragment": "CCHCHCHC(C)CHC", "formula": "C8H4", "face": "Ru(10-11)", "about": "Part of a network of reactions for the thermal atomic layer deposition of Ru on itself. The slab was cut from the crystal at rev-vdW-DF2's lattice (a = 2.711, c = 4.276 Å), and is 6.5 Å thick, with its lowest 50% of atoms held. In rev-vdW-DF2 its surface energy is 10% above that of the lowest face that was tried, (0001). In rev-vdW-DF2's tests of this slab with Cl, CO and an adatom, a finer k-mesh than the energies' moved an energy of adsorption by up to 0.02 eV (1.0%), a wider cell (where the site was the same) by 0.008 eV (0.4%), and more held layers by 0.09 eV (4.8%), where the percentages are of those energies' mean size.", "method": "Plane-wave PAW DFT. rev-vdW-DF2 made the structures and vibrations, from starts that learned potentials proposed, and r²SCAN+rVV10, optB88-vdW and RPBE are single points on those structures. optB88-vdW is close kin to rev-vdW-DF2, so their agreement shows little, and RPBE has no dispersion, so it binds large fragments too weakly. A star marks what is adsorbed. Each fragment is alone in its cell on a clean face, where a film that grows is crowded and rough. Energies are electronic, with no zero-point energy unless they say so. The slab is Ru56, with its lowest 28 atoms held, in a cell of 0.93 nm² by 25 Å, with a dipole correction. Its k-mesh is 2×2 shifted for structures and 3×3 for energies, which are extrapolated from a Gaussian smearing of 0.2 eV. Each energy had a search for lower electronic states. rev-vdW-DF2's also tested for a magnet, and the other methods have spin only where it found one. Free molecules and solids were relaxed in rev-vdW-DF2 too, in cells and meshes of their own, and each method has one cutoff for them and the slab. Atoms count as bonded within 1.22 times the sum of their covalent radii plus 0.1 Å, and hollows of different stacking aren't told apart. Wavenumbers are with the slab held still, so by the reduced mass the stretch of a bond to one of its atoms is too low, by up to about half where that atom is much the lighter.", "search": "The learned potential PET-MAD relaxed 112 starts, which were made by docking it at random sites. It then tried 96 changes to the lowest. Another learned potential relaxed 144 more starts. DFT relaxed 5 of the proposed structures.", "known_errors": ["Against 9 binding energies of H, O and small molecules on Ru, Rh and Ir, derived from measurements, the mean absolute error was 0.33 eV (29% of the mean size) in rev-vdW-DF2, 0.49 (43%) in r²SCAN+rVV10, 0.33 (29%) in optB88-vdW and 0.29 (25%) in RPBE. In rev-vdW-DF2, all of them were too strong. RPBE's error is mostly that of NH₃ and two alkanes, which it binds too weakly or not at all. In rev-vdW-DF2, 7 differences between them of over 0.2 eV (0.61 on average) were 25% off, and 100% had the right sign. So rev-vdW-DF2 missed our pass mark (0.2 eV and 25%, with differences under 50% off and 85% right in sign). Trends between faces are barely tested. No measured case had a halogen, a precursor or a large ligand, or was on Mo or a compound.", "A random 75 early fragments were searched again, about three times as hard and from another seed. In rev-vdW-DF2 that found a state over 0.1 eV lower (3% of a mean formation energy) in 6 of them, by at most 0.8 eV. The larger ones among them had had about 50 to 65 starts on PET-MAD, where later ones have 112."], "first_starts_that_became_something_else_on_PET-MAD": {"cyclo[C(CHC)CCCHCHCH]*": 4, "CHCCHCHC(C)CHC*": 2, "CCHCHCHC(C)CC* + H*": 2, "cyclo[C(CHC)CCH(C)CHCH]*": 1, "others": 11}, "formation_energy_eV": {"reaction": "8 CH4(g) → CCHCHCHC(C)CHC* + 14 H2(g)", "rev-vdW-DF2": 6.57, "r²SCAN+rVV10": 7.41, "optB88-vdW": 6.98, "RPBE": 9.57, "range": "3.00 eV, 39% of their mean size (0.84 eV without RPBE)", "signs": "agree"}, "in_rev-vdW-DF2": {"bonded": "C to 4 Ru (×3); C to 1 Ru (×5)", "bonds_to_the_slab_Å": {"C1–Ru(s)": [2.04, 2.1, 2.21, 2.36], "C2–Ru(s)": [2.22], "C4–Ru(s)": [2.17], "C6–Ru(s)": [2.34], "C8–Ru(s)": [2.19], "C9–Ru(s)": [2.05, 2.11, 2.25, 2.3], "C10–Ru(s)": [2.2], "C12–Ru(s)": [2.03, 2.09, 2.19, 2.39]}, "own_bonds_Å": {"C1–C2": 1.44, "C2–C4": 1.44, "C4–C6": 1.46, "C6–C8": 1.44, "C8–C9": 1.46, "C8–C10": 1.5, "C10–C12": 1.43}, "bader_charge_e": -1.8, "bader_charges_e": {"C1": -0.55, "C2": -0.08, "C4": -0.1, "C6": -0.1, "C8": -0.04, "C9": -0.54, "C10": -0.1, "C12": -0.53}, "work_function_eV": {"clean": 5.2, "with_it": 4.45}, "d_band_centre_of_the_bonded_atoms_when_clean_eV": -1.38, "largest_move_of_a_slab_atom_Å": 0.14, "wavenumbers_cm-1": "182 215 256 292 311 323 361 369 388 416 441 466 482 535 559 648 678 739 774 829 878 912 986 1094 1117 1133 1170 1248 1258 1290 1310 1393 2981 3017 3045 3049", "poses_and_their_eV_above_it_on_the_structures_mesh": [["C to 4 Ru (×3); C to 1 Ru (×5)", 0.0], ["C to 4 Ru (×3); C to 1 Ru (×3)", 0.19], ["C to 4 Ru (×3); C to 1 Ru (×2)", 0.52], ["C to 4 Ru (×2); C to 1 Ru (×2); C to 3 Ru", 0.61], ["C to 3 Ru; C to 4 Ru (×2); C to 1 Ru", 0.69]], "structure_Å": "C1 0.00 0.00 0.94; C2 -0.32 -0.94 1.98; H3 0.47 -1.50 2.50; C4 -1.70 -1.32 2.19; H5 -1.90 -2.23 2.77; C6 -2.79 -0.36 2.03; H7 -2.60 0.66 2.42; C8 -4.18 -0.66 1.85; C9 -4.69 -1.69 0.96; C10 -5.18 0.45 1.97; H11 -5.84 0.60 2.83; C12 -4.92 1.42 0.95; Ru(s) 1.31 1.15 -0.22; Ru(s) 1.34 -1.50 -0.29; Ru(s) -1.29 1.31 0.05; Ru(s) -1.26 -1.59 0.07; Ru(s) -3.52 -0.15 -0.18; Ru(s) -3.57 -2.91 -0.25; Ru(s) -6.16 -0.16 0.09; Ru(s) -6.20 -2.88 0.08; Ru(s) -3.60 2.57 -0.21; Ru(s) -6.27 2.62 0.02"}, "run_times": ["a search for a fragment's poses with the learned potential PET-MAD (68 atoms): 696 s on 16 vCPUs (Intel Xeon).", "relaxations with a learned potential, and not DFT (68 atoms): 19 s on one shared H100.", "rev-vdW-DF2 relaxation of a slab, 6 runs (56 to 68 atoms): 27 to 195 s each on 16 vCPUs (AMD EPYC, Intel Xeon).", "rev-vdW-DF2 single point on a slab, with a search for lower electronic states, 3 runs (56 to 68 atoms): 19 to 394 s each on 16 vCPUs (AMD EPYC).", "r²SCAN+rVV10 single point on a slab, with a search for lower electronic states, 2 runs (56 to 68 atoms): 107 to 140 s each on 16 vCPUs (AMD EPYC).", "optB88-vdW single point on a slab, with a search for lower electronic states, 2 runs (56 to 68 atoms): 42 to 68 s each on 16 vCPUs (AMD EPYC, Intel Xeon).", "RPBE single point on a slab, with a search for lower electronic states, 2 runs (56 to 68 atoms): 29 to 96 s each on 16 vCPUs (AMD EPYC).", "rev-vdW-DF2 force constants of an adsorbate by finite differences in the DFT code, 2 runs (68 atoms): 442 to 1,237 s each on 16 vCPUs (AMD EPYC, Intel Xeon)."]}